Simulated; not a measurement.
{"material": "amorphous SiO₂/largely crystalline HfO₂ with an oxide layer of 75% Po and 25% La", "family": "dipole layers between amorphous silica and largely crystalline hafnia", "design": {"dopant": "La", "codopant": "Po", "share": 75}, "added_cations_1e14_per_cm2": {"La": 1.81, "Po": 5.44}, "method": "Learned potentials made this structure. NEP89 quenched the two films, and PET-MAD relaxed them, and then, with every mass set to 25 u, melted the middle of the stack at 5000 K, held it at 3200 K for 4.5 ps, cooled it to 1400 K in 9 ps and then to 100 K, and relaxed it. r²SCAN at 500 eV (PAW, Γ point, dipole correction) then relaxed it for up to 12 steps, towards 0.12 eV/Å. Atoms tagged 0 stayed where the potentials put them, and those tagged 2 moved as one body. The undoped stacks' and crystalline oxides' values were calculated beforehand in the DFT code, with the same PAW files. A threshold shift is the vacuum step of a blank, which is the same stack with a layer of HfO₂, less this stack's.", "check_against_measurements": "This method missed its check: for six elements, differences between mean shifts were 0.32 V off, where 0.25 was allowed and predicting no change gives 0.44. That supports a large change's direction, and not its size. The other quantities are unchecked. No measured shift was compared for Po.", "limits": "There is no silicon channel, gate metal or fixed charge, and the layer was put at the interface by hand. The potentials have no explicit long-range electrostatics. PET-MAD's energies favour large dipoles more than r²SCAN's do, so it probably exaggerates differences between layers. The slab's free faces can set its gap. The melt's height is fixed by an assumed volume for each oxide, which the added thickness mostly repeats.", "note": "This is one small glass. Its step scatters from glass to glass by 0.6 to 1.2 V, depending on the layer, so only the mean of many is a prediction. A state's shares are as the DFT code divides it among the atoms, and another division would give other shares.", "zero_of_the_shifts": "The blank only adds HfO₂ to HfO₂, which should shift nothing, yet its vacuum step lies 0.26 ± 0.05 V from that of the stack with no layer, for an unknown cause. So the zero of these shifts is unsure by about that much, and those from the blank were mostly more negative than the measured ones.", "threshold_shift_of_all_cells_V": {"mean": -0.697, "standard_error": 0.066, "cells": 127, "mean_from_the_stack_with_no_layer": -0.438}, "r2SCAN": {"vacuum_step_hafnia_less_silica_eV": -0.9, "slab_gap_eV": 3.591, "highest_filled_state_shares": {"Si": 0.02, "O": 0.87, "Hf": 0.01, "Po": 0.1, "La": 0.0}, "lowest_empty_state_shares": {"Si": 0.01, "O": 0.46, "Hf": 0.04, "Po": 0.48, "La": 0.01}, "threshold_shift_V": 0.279, "largest_force_left_eV_per_angstrom": 0.35, "dopants": {"La": {"effective_coordination_number": 6.32, "oxygen_bond_angstrom": 2.483, "share_of_its_oxygens_on_Si": 0.5, "share_of_its_oxygens_on_Hf": 0.62}, "Po": {"effective_coordination_number": 4.18, "oxygen_bond_angstrom": 2.127, "share_of_its_oxygens_on_Si": 0.47, "share_of_its_oxygens_on_Hf": 0.26}}, "Si_O_Si_bridges": 38, "oxygens_on_one_Si": 20, "O_O_bonds": 0}, "structure_from_the_learned_potentials": {"cell_angstrom": [10.5, 10.5, 30.0], "elements": "Si O O Si Si O O O O Si O O O Si O Si O Si O O O O Si O Si Si Si Si O O Si O O O Si Si Si Si O O O O Si O O O Si O O O O O O O O Si O O O O O O O O O Si O Si O Si O Si O O O Hf O O Hf O Hf Hf Hf O O Hf Hf O Hf O O O Hf O Hf O O O O O Hf Hf O O Hf O Hf O O O O O O Hf Hf O O Hf O O O O O Hf O Hf O O O Hf O Hf O O O Hf Hf O O Hf O O O O O O O O Po O Po O O O O O O Po Po O Po O La Po O La O", "tags": "01111010111010101101110001110011001101001000010100111111110111100010000121221121212121122221121111212221221111211112212212112222221221121211212111111111111111111111111", "positions_angstrom": [[6.169, 8.598, 8.633], [6.113, 6.774, 16.927], [9.784, 2.944, 10.201], [8.425, 9.425, 10.208], [1.59, 6.615, 15.168], [3.147, 6.063, 6.874], [5.485, 8.459, 15.083], [7.966, 6.501, 6.131], [1.678, 5.603, 16.416], [5.028, 7.223, 11.161], [5.912, 6.198, 12.042], [3.481, 0.656, 8.294], [1.467, 9.944, 12.759], [1.668, 5.991, 7.564], [4.259, 0.129, 12.609], [1.436, 3.488, 6.265], [5.59, 9.732, 17.3], [2.496, 4.051, 12.418], [7.749, 8.847, 8.825], [8.169, 2.697, 14.607], [5.016, 1.343, 10.28], [2.232, 4.96, 11.106], [9.06, 3.06, 6.611], [9.16, 4.525, 7.255], [2.323, 1.757, 8.482], [10.215, 4.026, 11.391], [6.559, 4.798, 11.446], [2.421, 6.418, 10.522], [2.502, 4.258, 5.252], [5.231, 5.897, 5.474], [9.05, 6.455, 10.073], [10.259, 5.476, 10.6], [0.892, 1.212, 9.003], [1.892, 6.64, 9.044], [6.681, 2.737, 13.959], [10.196, 3.506, 18.567], [6.396, 6.218, 6.618], [8.778, 6.066, 18.467], [6.425, 4.864, 7.555], [9.197, 1.808, 7.644], [0.594, 6.025, 13.995], [5.918, 7.503, 7.474], [6.14, 3.351, 6.978], [2.119, 2.193, 6.929], [5.834, 2.175, 8.048], [3.116, 2.885, 9.4], [3.899, 4.96, 5.901], [10.309, 0.159, 14.518], [10.445, 3.09, 5.67], [4.702, 3.563, 6.229], [7.605, 10.039, 15.162], [9.081, 4.282, 12.529], [1.937, 7.618, 11.465], [3.182, 4.734, 13.66], [5.672, 8.22, 10.098], [4.305, 2.799, 10.559], [5.501, 3.935, 10.536], [9.243, 0.304, 9.803], [7.493, 2.953, 6.096], [3.133, 7.168, 14.867], [7.71, 5.491, 10.479], [9.135, 7.977, 10.708], [3.761, 6.824, 18.346], [9.209, 6.753, 8.462], [0.376, 6.528, 6.644], [5.028, 0.92, 8.712], [7.402, 9.878, 11.388], [9.854, 1.72, 9.126], [5.696, 10.062, 8.212], [9.309, 6.097, 7.014], [1.32, 4.409, 7.625], [4.96, 3.188, 16.713], [7.296, 10.19, 22.93], [6.078, 3.436, 17.894], [2.042, 2.454, 24.696], [5.546, 3.825, 23.221], [9.78, 3.603, 20.162], [6.445, 1.428, 13.088], [3.798, 6.409, 24.323], [2.048, 8.839, 21.195], [2.046, 3.824, 23.223], [3.681, 7.698, 20.447], [9.045, 9.076, 23.223], [4.995, 1.378, 20.049], [5.548, 5.264, 24.747], [5.498, 10.104, 19.345], [8.81, 10.102, 19.568], [7.294, 7.664, 22.739], [0.298, 6.411, 24.323], [0.293, 7.663, 22.739], [9.046, 7.705, 24.696], [5.664, 8.921, 21.077], [0.254, 8.694, 17.361], [5.547, 0.014, 24.746], [2.194, 5.589, 18.356], [1.925, 3.486, 21.217], [10.152, 1.887, 18.336], [9.257, 1.046, 20.84], [2.043, 7.704, 24.698], [9.351, 4.656, 17.803], [2.045, 9.075, 23.225], [7.297, 6.41, 24.322], [3.79, 7.663, 22.74], [8.977, 9.765, 17.319], [0.296, 1.161, 24.321], [0.296, 10.188, 22.933], [0.509, 2.03, 20.701], [3.809, 2.113, 17.089], [0.156, 9.363, 19.355], [7.219, 8.622, 19.016], [0.292, 2.412, 22.737], [3.256, 10.48, 15.102], [4.416, 4.725, 16.571], [0.491, 7.712, 20.513], [7.192, 7.356, 20.6], [9.046, 0.014, 24.747], [3.789, 2.412, 22.737], [1.937, 1.605, 17.641], [0.297, 4.94, 22.934], [2.046, 0.013, 24.747], [7.815, 5.952, 14.606], [5.543, 2.455, 24.692], [2.082, 6.384, 20.4], [5.356, 5.506, 18.366], [2.048, 5.262, 24.748], [3.796, 1.161, 24.321], [9.043, 2.455, 24.692], [3.796, 4.939, 22.933], [5.543, 7.705, 24.695], [9.046, 3.826, 23.221], [2.166, 1.476, 19.698], [7.296, 1.162, 24.32], [3.795, 10.188, 22.933], [8.871, 8.774, 21.128], [0.801, 7.11, 18.458], [5.545, 9.076, 23.222], [3.747, 2.868, 20.522], [7.291, 2.415, 22.736], [5.488, 3.735, 21.15], [7.103, 8.508, 16.727], [9.047, 5.264, 24.747], [7.309, 5.652, 19.088], [7.297, 4.941, 22.931], [0.903, 8.008, 15.657], [1.277, 3.713, 18.342], [7.264, 0.742, 18.98], [6.521, 3.995, 12.903], [9.261, 6.555, 19.976], [2.881, 9.507, 11.465], [3.501, 2.823, 11.954], [1.707, 1.027, 14.22], [5.384, 6.494, 20.333], [3.737, 4.318, 19.144], [5.624, 2.958, 15.191], [3.765, 9.222, 19.197], [4.387, 8.157, 12.302], [1.599, 10.197, 17.281], [6.132, 9.924, 13.106], [9.414, 4.824, 14.526], [0.94, 3.407, 12.351], [3.774, 8.855, 16.245], [4.021, 6.416, 10.252], [7.185, 2.688, 20.056], [8.964, 0.929, 15.842], [8.832, 7.231, 17.345], [5.138, 5.867, 14.618], [0.993, 2.089, 15.903]]}, "structure_after_r2SCAN": {"cell_angstrom": [10.5, 10.5, 30.0], "elements": "Si O O Si Si O O O O Si O O O Si O Si O Si O O O O Si O Si Si Si Si O O Si O O O Si Si Si Si O O O O Si O O O Si O O O O O O O O Si O O O O O O O O O Si O Si O Si O Si O O O Hf O O Hf O Hf Hf Hf O O Hf Hf O Hf O O O Hf O Hf O O O O O Hf Hf O O Hf O Hf O O O O O O Hf Hf O O Hf O O O O O Hf O Hf O O O Hf O Hf O O O Hf Hf O O Hf O O O O O O O O Po O Po O O O O O O Po Po O Po O La Po O La O", "tags": "01111010111010101101110001110011001101001000010100111111110111100010000121221121212121122221121111212221221111211112212212112222221221121211212111111111111111111111111", "positions_angstrom": [[6.169, 8.598, 8.633], [5.381, 7.21, 16.766], [9.733, 2.951, 10.184], [8.398, 9.448, 10.228], [1.125, 6.911, 15.036], [3.147, 6.063, 6.874], [5.027, 8.819, 14.907], [7.966, 6.501, 6.131], [1.099, 5.819, 16.225], [5.006, 7.26, 11.148], [5.941, 6.277, 11.999], [3.481, 0.656, 8.294], [1.257, 10.062, 12.483], [1.668, 5.991, 7.564], [3.989, 0.124, 12.774], [1.436, 3.488, 6.265], [4.96, 10.148, 17.094], [2.389, 4.089, 12.309], [7.749, 8.847, 8.825], [7.797, 2.912, 14.773], [4.979, 1.329, 10.297], [2.149, 4.916, 10.953], [9.06, 3.06, 6.611], [9.16, 4.525, 7.255], [2.323, 1.757, 8.482], [10.078, 4.045, 11.378], [6.509, 4.831, 11.448], [2.397, 6.423, 10.522], [2.502, 4.258, 5.252], [5.231, 5.897, 5.474], [8.988, 6.473, 10.068], [10.177, 5.497, 10.627], [0.892, 1.212, 9.003], [1.892, 6.64, 9.044], [6.356, 2.86, 13.995], [9.396, 3.84, 18.242], [6.396, 6.218, 6.618], [8.079, 6.428, 18.317], [6.425, 4.864, 7.555], [9.197, 1.808, 7.644], [0.169, 6.344, 13.825], [5.918, 7.503, 7.474], [6.14, 3.351, 6.978], [2.119, 2.193, 6.929], [5.834, 2.175, 8.048], [3.121, 2.887, 9.381], [3.899, 4.96, 5.901], [9.907, 0.328, 14.098], [10.445, 3.09, 5.67], [4.702, 3.563, 6.229], [7.241, 10.198, 14.971], [8.909, 4.232, 12.498], [1.912, 7.619, 11.465], [3.02, 4.892, 13.499], [5.578, 8.281, 10.075], [4.276, 2.796, 10.569], [5.464, 3.933, 10.544], [9.22, 0.319, 9.786], [7.493, 2.953, 6.096], [2.673, 7.409, 14.733], [7.647, 5.492, 10.427], [9.068, 7.975, 10.722], [2.995, 7.099, 18.029], [9.209, 6.753, 8.462], [0.376, 6.528, 6.644], [5.028, 0.92, 8.712], [7.386, 9.908, 11.392], [9.854, 1.72, 9.126], [5.696, 10.062, 8.212], [9.309, 6.097, 7.014], [1.32, 4.409, 7.625], [4.388, 3.428, 16.527], [6.546, 10.561, 22.749], [5.383, 3.71, 17.81], [1.292, 2.826, 24.514], [4.797, 4.197, 23.039], [9.048, 3.934, 19.852], [6.244, 1.551, 13.086], [3.048, 6.78, 24.142], [1.319, 9.183, 20.997], [1.296, 4.196, 23.041], [2.966, 8.083, 20.268], [8.296, 9.447, 23.042], [4.209, 1.707, 19.852], [4.799, 5.635, 24.565], [4.776, 10.457, 19.158], [8.119, 10.411, 19.39], [6.545, 8.035, 22.558], [-0.452, 6.782, 24.142], [-0.457, 8.034, 22.557], [8.296, 8.077, 24.515], [4.867, 9.28, 20.882], [-0.504, 8.907, 17.244], [4.798, 0.385, 24.564], [1.462, 5.856, 18.216], [1.209, 3.887, 21.008], [9.175, 2.299, 17.828], [8.633, 1.406, 20.571], [1.293, 8.075, 24.517], [8.633, 5.078, 17.547], [1.295, 9.446, 23.043], [6.548, 6.782, 24.141], [3.041, 8.034, 22.558], [8.275, 10.089, 17.235], [-0.454, 1.533, 24.139], [-0.454, 10.56, 22.751], [-0.187, 2.463, 20.518], [3.113, 2.461, 16.833], [-0.56, 9.539, 19.201], [6.492, 8.958, 18.86], [-0.458, 2.784, 22.555], [2.503, 10.681, 15.243], [3.964, 4.988, 16.279], [-0.213, 7.969, 20.394], [6.451, 7.706, 20.425], [8.296, 0.385, 24.565], [3.04, 2.784, 22.556], [1.213, 1.995, 17.329], [-0.452, 5.311, 22.752], [1.297, 0.384, 24.566], [7.579, 6.148, 14.454], [4.794, 2.827, 24.51], [1.419, 6.726, 20.23], [4.654, 5.835, 18.138], [1.299, 5.634, 24.567], [3.047, 1.533, 24.14], [8.293, 2.827, 24.511], [3.046, 5.31, 22.752], [4.794, 8.076, 24.513], [8.296, 4.198, 23.039], [1.36, 1.86, 19.411], [6.547, 1.533, 24.138], [3.046, 10.56, 22.752], [8.092, 9.147, 20.965], [-0.036, 7.248, 18.322], [4.796, 9.448, 23.041], [3.038, 3.229, 20.338], [6.542, 2.786, 22.555], [4.743, 4.101, 20.953], [6.52, 8.93, 16.579], [8.297, 5.635, 24.565], [6.59, 6.004, 18.869], [6.547, 5.312, 22.749], [0.475, 8.283, 15.632], [0.5, 3.97, 18.055], [6.533, 1.041, 18.905], [6.321, 4.104, 12.932], [8.483, 6.894, 19.865], [2.861, 9.513, 11.472], [3.404, 2.839, 11.932], [1.282, 1.112, 13.904], [4.634, 6.857, 20.083], [3.013, 4.63, 18.895], [5.197, 3.017, 15.131], [3.056, 9.512, 18.874], [4.351, 8.13, 12.322], [0.449, 10.69, 17.06], [6.053, 10.039, 13.132], [9.157, 5.036, 14.438], [0.827, 3.477, 12.333], [3.317, 9.007, 16.152], [4.004, 6.387, 10.298], [6.481, 3.006, 19.915], [8.811, 1.189, 15.647], [8.137, 7.6, 17.193], [4.774, 6.204, 14.411], [0.291, 2.395, 15.516]]}, "run_times": ["melt and quench of 2 cells with the learned potential PET-MAD, 64 runs (167 atoms): 2,121 to 5,614 s each on 4 vCPUs (AMD EPYC, Intel Xeon).", "r²SCAN relaxation, 128 runs (167 atoms): 525 to 2,650 s each on 16 vCPUs (AMD EPYC, Intel Xeon).", "HSE06 single point, 4 runs (167 atoms): 605 to 1,013 s each on 16 vCPUs (AMD EPYC)."]}